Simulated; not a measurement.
{"series": "The residual resistivity of WC (WC type) with defects, about 6 for each 100 of all the crystal's sites", "what_changes": "the defect", "about": "These values are gathered from the members' own records, and the series may have further members that aren't given here. A pair of members is compared in the methods that have both. The methods disagree on it if two put it in opposite orders, each by more than any stated margin, and it's otherwise too close to tell if one is within that margin. Signs are counted likewise. A percentage is null where the mean size is within the margin. Agreement between methods doesn't show that they're right.", "quantities": [{"quantity": "the residual resistivity, in µΩ·cm", "methods_and_checks": ["The Kubo–Greenwood formula on plane-wave DFT in VASP, with our own extrapolation from an added scattering rate η to none, in three random supercells of about 200 sites, with their atoms at rest after relaxations by a learned potential and then PBEsol. The cells' scatter leaves a value unsure by several per cent or more, in all the methods alike, so close members' order is unsure. We didn't calculate whether a crystal would hold so much disorder. We compared about 680 of our results with about 3 defects for each 100 sites, in PBEsol, with the dilute limit by another method and program, which they needn't match exactly. In hosts with ample carriers, about 530 defects with no spin gave a median of 0.99 times that limit, with four fifths between 0.78 and 1.22 times, and all between 0.3 and 2.5. Another 70 weak scatterers, whose limit is under 5 µΩ·cm, gave 0.8 to 2.3 times, and 34 that were run with spin 0.2 to 1.9. In semimetals and other hosts with few carriers, 46 gave 0.1 to 3.3 times. That leaves out the cases that we call unresolved and ten whose guests lay in another place, and no larger amount was compared. The functionals share these errors, so their spread is no bound on them. This method narrowly passed its lab check on crystals. r²SCAN (or PBEsol, for three with moments) was off by a factor of 1.32 on average, where our limit for passing is 1.35, against the measured residual resistivities of 21 crystals with 2 to 26% of vacancies or solutes. It gave 0.6 to 1.3 times the measured value, but 3.5 times for one nitride whose perfect crystal is unstable. It put in the right order all ten pairs that differ only in amount, and whose measured values differ by over 20%. None had interstitials or exchanged atoms, and none was of NiAl, TiN, Ru, Mo, Rh or Ir."], "members": [{"member": "Cl on sites of C", "note": "In r²SCAN, PBEsol and LDA the cells differ so much that the value is over 15% unsure.", "r²SCAN": 97.2, "PBEsol": 94.3, "LDA": 94.5}, {"member": "H on sites of C", "note": "In r²SCAN, PBEsol and LDA a higher range of η moves the value by over 20%.", "r²SCAN": 112.0, "PBEsol": 115.0, "LDA": 111.0}, {"member": "O on sites of C", "note": "In r²SCAN, PBEsol and LDA the cells differ so much that the value is over 15% unsure. The perfect crystal should give zero, but gives 1.4 µΩ·cm in r²SCAN, as the fit can take low transitions between a crystal's own bands for scattering. This value may be too high by about as much.", "r²SCAN": 14.8, "PBEsol": 17.1, "LDA": 16.8}, {"member": "Si on sites of W", "note": "Above about 300 µΩ·cm, localisation and the functionals' too small gaps matter, so the true value may be far higher. Up to 2 of a cell's light atoms ended within 1.6 Å of another, and so are bonded to each other.", "r²SCAN": 405.0, "PBEsol": 376.0, "LDA": 374.0}, {"member": "vacancies on sites of C", "note": "In r²SCAN, PBEsol and LDA a higher range of η moves the value by over 20%.", "r²SCAN": 113.0, "PBEsol": 113.0, "LDA": 110.0}, {"member": "vacancies on sites of W", "note": "Up to 2 of a cell's light atoms ended within 1.6 Å of another, and so are bonded to each other.", "r²SCAN": 280.0, "PBEsol": 266.0, "LDA": 262.0}], "agreement": {"margin": 2.0, "all methods": {"on_each_member's_sign": {"agree": 6, "disagree": 0}, "on_each_pair's_order": {"agree": 14, "disagree": 0, "too_close_to_tell": 1}}, "PBEsol against r²SCAN": {"on_each_member's_sign": {"agree": 6, "disagree": 0}, "on_each_pair's_order": {"agree": 14, "disagree": 0, "too_close_to_tell": 1}, "mean_difference": -6.77, "mean_absolute_difference_as_percent_of_the_mean_size": 5.0, "mean_absolute_difference_in_changes_between_members_as_percent_of_their_mean_size": 8.5}, "LDA against r²SCAN": {"on_each_member's_sign": {"agree": 6, "disagree": 0}, "on_each_pair's_order": {"agree": 14, "disagree": 0, "too_close_to_tell": 1}, "mean_difference": -8.95, "mean_absolute_difference_as_percent_of_the_mean_size": 5.6, "mean_absolute_difference_in_changes_between_members_as_percent_of_their_mean_size": 8.7}}}]}